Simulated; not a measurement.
{"formula": "C12H10Li2O6", "space_group": "C2/c", "property": "relaxed structure and formation energy", "method": {"name": "r²SCAN+rVV10", "program": "dft", "known_error": "On molecular and organic crystals with hydrogen in our tests, none with a Hubbard U, it put 14 formation energies 0.1 eV per atom below their measured enthalpies, and made volumes 5% too small, on average. Its competing phases and elements may have used any of our builds. Put on one zero, their energies agreed within 0.13 meV per atom in nine of ten, but about one magnetic run in fifty ended in another state."}, "notes": ["The hull is built from a list of measured and predicted phases of these elements, in the same method. Most of those were relaxed by a learned potential and then loosely by DFT, which in a few left the potential's cell as it was.", "The formation energy leaves out zero-point energy, which matters with so much hydrogen.", "An organic compound can lie far above the hull and still keep, since its bonds change only over high barriers.", "The groups are judged by their atoms' distances, and leave out bonds to metals.", "A label such as H1 counts that element's sites, in the structure's order.", "The formation energy is relative to bcc Li, H₂ molecules, graphite and O₂ molecules.", "Our list of phases has no other structure of this formula, so none was compared.", "The gap in r²SCAN+rVV10 is typically 20 to 30% too narrow, by our tests."], "values": {"formation_energy_eV_per_atom": -0.656, "energy_above_hull_meV_per_atom": 117, "cohesive_energy_eV_per_atom": 5.2, "band_gap_eV": 2.52, "gap_is_direct": true, "least_direct_gap_eV": 2.52, "density_g_per_cm3": 1.52, "volume_Å3_per_atom": 9.6, "magnetic_order": "none", "covalent_groups_of_non_metals_per_formula_unit": {"H2O": 2, "C12H6O4": 1}, "dimensions_of_bonding": 3, "is_polar": false, "nearest_neighbours_Å": {"H–O": 0.97, "H–C": 1.08, "C–O": 1.26, "C–C": 1.37, "Li–O": 1.89}, "neighbours": {"Li": "5 O (4 at 1.89 to 2.00 and 1 at 2.70 Å) and 1 Li at 2.68 Å", "H1 and H2": "1 O at 0.97 to 0.98 Å, facing 1 O at 1.80 to 1.83 Å (O–H···O 168 to 177°)", "H3, H4 and H5": "1 C at 1.08 Å", "C1": "2 O at 1.26 and 1.27 Å (122° apart) and 1 C at 1.49 Å", "C2 and C6": "3 C at 1.38 to 1.49 Å", "C3, C4 and C5": "1 H at 1.08 Å and 2 C at 1.37 to 1.42 Å (C–C–C 120 to 121°)", "O1": "1 C at 1.27 Å and 2 Li at 1.94 and 2.00 Å", "O2": "2 H at 0.97 and 0.98 Å (107° apart) and 1 Li at 1.89 Å", "O3": "1 C at 1.26 Å and 2 Li at 1.92 and 2.70 Å"}, "shortest_distances_of_other_pairs_Å": {"Li–C": 2.69}, "lowest_mixture_of_other_formulas": [{"formula": "C", "share_of_atoms": 0.333}, {"formula": "H2O", "space_group": "R-3", "share_of_atoms": 0.3, "formation_energy_eV_per_atom": -1.067, "structure_is_from": "the Materials Project"}, {"formula": "Li2CO3", "space_group": "C2/c", "share_of_atoms": 0.2, "formation_energy_eV_per_atom": -2.05, "structure_is_from": "the Materials Project"}, {"formula": "CH4", "space_group": "I-43m", "share_of_atoms": 0.167, "formation_energy_eV_per_atom": -0.258, "structure_is_from": "the Materials Project"}], "energy_above_that_mixture_meV_per_atom": 117}, "structure": {"cell": {"a": 23.39, "b": 6.6, "c": 7.466, "beta": 91.17}, "sites": [["Li", "8f", 0.0316, 0.1888, 0.4018], ["H", "8f", 0.0587, 0.4623, 0.6408], ["H", "8f", 0.0619, 0.2401, 0.7136], ["H", "8f", 0.1423, 0.3242, 0.3298], ["H", "8f", 0.1584, 0.1277, 0.7851], ["H", "8f", 0.2469, 0.3748, 0.3544], ["C", "8f", 0.0813, 0.1859, 0.0398], ["C", "8f", 0.1442, 0.2225, 0.054], ["C", "8f", 0.1692, 0.2952, 0.2161], ["C", "8f", 0.1779, 0.1827, 0.9087], ["C", "8f", 0.2272, 0.3233, 0.2298], ["C", "8f", 0.2374, 0.2143, 0.918], ["O", "8f", 0.0495, 0.2633, 0.1577], ["O", "8f", 0.0638, 0.3217, 0.6049], ["O", "8f", 0.0615, 0.0826, 0.911]], "relaxed_in": "r²SCAN+rVV10", "before_relaxation": {"source": "a measured one from the Crystallography Open Database", "space_group": "C2/c", "cell": {"a": 23.57, "b": 6.812, "c": 7.533, "beta": 90.33}, "sites": [["Li", "8f", 0.0308, 0.1849, 0.404], ["H", "8f", 0.0553, 0.449, 0.635], ["H", "8f", 0.0611, 0.261, 0.695], ["H", "8f", 0.1457, 0.33, 0.3074], ["H", "8f", 0.1627, 0.1236, 0.8112], ["H", "8f", 0.2412, 0.3794, 0.3288], ["C", "8f", 0.0821, 0.1807, 0.0432], ["C", "8f", 0.1448, 0.2191, 0.0548], ["C", "8f", 0.1689, 0.299, 0.212], ["C", "8f", 0.1788, 0.1763, 0.9137], ["C", "8f", 0.2257, 0.3303, 0.2239], ["C", "8f", 0.2382, 0.2107, 0.9209], ["O", "8f", 0.0504, 0.2579, 0.1589], ["O", "8f", 0.0598, 0.3245, 0.6045], ["O", "8f", 0.0632, 0.0774, 0.9186]]}}, "measured": ["Measured at an unlisted temperature: a = 23.570 Å, b = 6.812 Å, c = 7.533 Å and β = 90.33° (Acta Crystallographica E, 2014; COD 2239730). The relaxed volume is 4.7% smaller. In the measured cell, the relaxed fractional coordinates put every atom but H within 0.10 Å of its measured place, and every H within 0.24 Å. A measured place of H is often rough, above all where it was found with X-rays, which hardly see H and put it too near the atom that it is bonded to."], "notes_on_the_results": {"notes": ["DFT reaches this structure both by itself and after a learned potential has taken the relaxation's first steps. No distortion of lower symmetry was looked for, except any that an order of spins or orbitals brings, so the crystal may be unstable against one.", "Through its 5 O, Li shares edges with 2 Li. That count leaves out C.", "No moments survive from a start with parallel spins.", "The band gap is direct, at Γ."]}, "run_times": {"relaxation_and_ground_state": ["The learned potential PET-MAD, first guess at the structure, which DFT may not use (60 atoms): 33 s on 4 vCPUs (AMD EPYC).", "r²SCAN+rVV10 single point, 3 runs (60 atoms): from 11 s (15 k-points, spin-polarised) to 14 s (25 k-points, spin-polarised) on 16 vCPUs (AMD EPYC), summing to 38 s.", "r²SCAN+rVV10 relaxation, 2 runs (60 atoms): 15 s (15 k-points, 9 steps) and 21 s (25 k-points, 11 steps) on 16 vCPUs (AMD EPYC).", "r²SCAN+rVV10 single point with band energies, 2 runs (60 atoms, 25 k-points): 11 s (bands at 11 k-points) and 19 s (bands at 48 k-points) on 16 vCPUs (AMD EPYC).", "Together these used 30 vCPU-minutes."]}}